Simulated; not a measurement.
{"formula": "WSi2", "space_group": "P6_222", "property": "point defect", "of": {"defect": "N on Si's site"}, "method": {"name": "DD-RSH-CAM supercell at one k-point, with the atoms held where r²SCAN left them after a search in PBEsol, and corrected for its size", "program": "VASP 6.6.1, with our DFT code for the band gap and the permittivities, and pydefect 0.10.1 for the correction", "known_error": "Seventeen donors' levels were 0.19 eV from measured ones on average, but the six deeper than 0.1 eV were 0.4 off and the worst 1.7."}, "notes": ["Charges from +1 to −3 were calculated, in a supercell of 72 atoms whose images lie 10.3 Å apart. There, at one mean-value k-point, away from Γ, VASP relaxed 17 defect structures with PBEsol, and then, with r²SCAN, the best at each charge that the defect held. A relaxation stops, often at its first step in the second functional, once it is predicted to gain under 4 meV more in the first or 8 meV in the second, and that gain is counted. One that runs out of steps may have up to 50 meV left. The size correction (after Kumagai and Oba) uses a static permittivity of 48 to 52 by axis.", "Only the nearest neighbours are listed, so longer bonds may be left out.", "The remaining notes are on the crystal's structure and ground state.", "A real form can lie above another if it is made at high pressure or temperature. DFT can also misrank two forms, as r²SCAN puts rutile above anatase, and hcp Co above bcc.", "In an intermetallic compound, boride, carbide or silicide of a transition metal, the gap in r²SCAN can be too wide as well as too narrow."], "caution": "Some of these results are doubtful; see the notes after them.", "values": {"host_band_gap_eV": 0.26}, "structure": {"cell": {"a": 4.58, "c": 6.609}, "sites": [["W", "3c", 0.5, 0, 0], ["Si", "6i", 0.1636, 0.3272, 0]], "relaxed_in": "r²SCAN", "starting_structure": "a calculated one from the Materials Project"}, "ground_state": {"method": "r²SCAN", "program": "our DFT code", "energy_above_hull_meV_per_atom": 72, "magnetic_order": "none"}, "notes_on_the_results": {"notes": ["VASP then ran DD-RSH-CAM on three of the defect's structures and on the perfect cell, with the atoms held. Those are the states that were stable in r²SCAN or might become so, and the hybrid hasn't tested any other charge. The valence-band top is the perfect cell's highest level, moved by r²SCAN's step from its k-point to the true top, and the gap of 0.3 eV is DD-RSH-CAM's by our DFT code. These values leave out spin–orbit coupling, which narrows the ground state's gap by 0.02 eV. DD-RSH-CAM's share of exact exchange falls from 100% at short range to 4% at long range, which is the inverse of the crystal's electronic permittivity, and is half way between at 0.3 Å. Where a band edge is made of d levels whose shell isn't full, DD-RSH-CAM's gap can be far too wide: by 1 to 3 eV in the monoxides from MnO to NiO (Liu et al., 2020, J. Phys.: Condens. Matter 32, 015502). In our tests it is 0.7 eV too wide in TiO₂, whose shell is empty, and in LiCoO₂, whose cobalt has no moment, it is 6.5 eV where HSE06 gives 4.2.", "As the Fermi level rises through the gap, the defect's charge seems to go from 0 to −1, then −3. (0/−1) isn't settled: at a charge of 0, not every starting structure settled in the search for a distortion that traps its hole. (−1/−3) isn't settled: at a charge of −2, its hole might trap itself in so polar a crystal, and no distortion that would trap it was calculated. Whatever that state's energy, the charges −1 and −3 cross 0.18 eV above the valence-band top and 0.08 eV below the conduction-band bottom. The charge of −1 may not be stable at all, since the state at a charge of −2 may lie lower. It isn't known whether the defect can turn positive.", "Counting from the valence-band top, the study from r²SCAN's energies, in HSE06's gap of 0.4 eV, has (0/−1) not settled; (−1/−3) unsettled at 0.32 eV. Not all of that study's levels are settled.", "At a charge of −1, it has 1 Si at 1.72 Å and 3 W at 2.01 to 2.23 Å, where Si had 5 Si at 2.56 to 2.67 Å and 5 W at 2.58 to 2.67 Å, and lies 1.2 Å off the site. At a charge of −3, it has 3 Si at 1.77 to 2.41 Å and 2 W at 2.01 to 2.23 Å, where Si had 5 Si at 2.56 to 2.67 Å and 5 W at 2.58 to 2.67 Å, and lies 1.6 Å off the site.", "In DD-RSH-CAM some of the charge is in a band at a charge of 0, so that state is left out.", "These further numbers aren't settled. A state at a charge of 0 isn't counted, since some of the charge is in a band. If it is counted, then by DD-RSH-CAM's own states, at 0, −1 and −3, (0/−1) lies 0.17 eV inside the valence band. The energy of so spread a hole depends on the cell. At its one k-point, the perfect crystal's highest filled level lies 0.35 eV below the valence-band top, and the hole gains up to 0.08 eV by exchange with itself.", "The study in r²SCAN has this doubt. By a count of its electrons it could be a donor, but no run at a positive charge gave a state that is counted. r²SCAN's valence band lies above HSE06's, and may cover a donor level. So any level near that band may be wrong, and a positive charge may be stable.", "The remaining notes are on the crystal's structure and ground state.", "The crystal lies 72 meV per atom above another structure of this formula, a measured one (COD 1532195) in space group I4/mmm."]}, "run_times": {"this_property": ["Our DFT code, r²SCAN DFPT permittivity and Born charges with their ground state (9 atoms, 245 k-points, 700-point k-mesh for the density and further k-points of its own for the field's response): 15 s on 16 vCPUs (AMD EPYC).", "Our DFT code, RPA@r²SCAN dielectric matrix at one q-point with its ground state (9 atoms, 2×2×2 k-mesh, 1,077 empty bands, 150 eV screening cutoff): 11 s on 16 vCPUs (AMD EPYC).", "Our DFT code, DD-RSH-CAM single point (9 atoms, 144 k-points): 18 s on 16 vCPUs (AMD EPYC).", "Our DFT code, DD-RSH-CAM's screened stand-in single point with band energies, 2 runs (9 atoms, 144 k-points): 33 s (bands at 3 k-points) and 51 s (bands at 5 k-points) on 16 vCPUs (AMD EPYC).", "Our DFT code, r²SCAN single point (9 atoms, 100 k-points): 5 s on 4 vCPUs (AMD EPYC).", "Our DFT code, HSE06 single point with band energies (9 atoms, 144 k-points, bands at 3 k-points): 39 s on 16 vCPUs (AMD EPYC).", "Our DFT code, r²SCAN single point with band energies (9 atoms, 245 k-points, bands at 4 k-points): 7 s on 4 vCPUs (AMD EPYC).", "Our DFT code, r²SCAN DFPT Γ-point phonons, permittivity and Born charges with their ground state (9 atoms, 245 k-points, 700-point k-mesh for the density and further k-points of its own for the field's response): 25 s on 16 vCPUs (AMD EPYC).", "pydefect, finite-size charge corrections, 20 runs: 2 to 3 s each on 4 vCPUs, summing to 46 s.", "Its runs, timed or not, include those on the perfect crystal, and the semilocal search for the defect's structures."]}}